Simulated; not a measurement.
{"film": "amorphous In–Ga oxide (In:Ga = 1:2)", "defect": "one added H", "method": "Plane-wave PAW DFT in VASP 6.6.1, with the potentials In_d, Ga_d_GW, Zn, O and H, at 450 eV, in a periodic amorphous cell of about 72 metal atoms, made self-consistent at the one k-point (¼, ¼, ¼). Each run begins with a rough one in PBEsol, which in a charged cell gives a BRMIX warning, as it starts from neutral atoms. Every run is a single point at a structure that r²SCAN relaxed in our DFT code, in a cell that a learned potential had quenched. A defect's structure is a minimum from a search about one site. It needn't be the lowest there, nor its charge the stable one. The cell has one defect for about 100 O, and a uniform background cancels any charge. Its O are matched to the perfect film's by the least movement, which also names any vacant site, and a distance from the defect is from the nearest of that site and its H. The O K edge is the absorption of X-rays by one O's 1s electron, in the dipole approximation, as the mean of three polarisations. The cell is made self-consistent, without spin, with a whole 1s electron or half of one taken from that O and from the cell, in the meta-GGA r²SCAN or LAK. With that density held, the empty levels are found at four special k-points. A line's energy is its level, plus the cost in total energy of the whole hole in the same functional, plus one constant for each method, which puts crystalline ZnO's highest peak at 537.6 eV, the median of seven published spectra, which span 1.1 eV. Lines are Gaussians, 1 eV wide at half height, and there are no vibrations or excitations of a second electron. Everything is for 528 to 548 eV. The edge is where the cross-section first reaches 0.25 Mb, the mean energy is weighted by it, and a peak is a maximum that stands out by 3% of the highest. An initial-state shift is the depth of r²SCAN's 1s level with no hole, less the mean in the perfect cell. For that, the levels of the half of the atoms that lie furthest from the defect are aligned with the perfect cell's. The O is the hydroxyl's, or at a vacancy the one within 4 Å whose level the vacancy changes most, up or down. It's compared with the O at the same site of the perfect film. A film's spectrum would be the mean over all its O. The initial-state shifts aren't corrected for the charged defect's periodic images or background. In, Ga and Zn count as bonded to O within 2.65, 2.35 and 2.5 Å, and to H within 2.45, 2.2 and 2.25, and H to O within 1.3.", "film's_making": "The film is modelled by 8 cubic, periodic and stoichiometric cells of 180 atoms, with no surface and no hydrogen of their own. A learned potential cooled each from a melt, at 10 K/ps from 1,900 to 700 K, at no pressure. r²SCAN relaxed the cells to zero pressure, though a cube keeps a shear stress of about 1 GPa, and aged them: it put a vacancy (neutral, and +2) or a proton at each O, or a hydride beside each metal atom, relaxed, undid that and relaxed again, and kept any form that was over 0.04 eV lower with no O–O or metal–metal bond. A wider search can still find lower ones. A sputtered or ALD film isn't made so, and its structure may differ.", "known_errors": "At three sites in r²SCAN with a whole hole, a 3×3×3 mesh in place of the four k-points changed the cross-section by 1% on average, and moved the edge and peaks by at most 0.1 eV, though a faint peak can come or go. No larger cell was tried, and no second code has repeated a spectrum.", "lab_check": "Six measured peaks of crystalline β-Ga₂O₃, In₂O₃ and Mg(OH)₂ were compared with our nearest ones. On the scale that we had fixed beforehand, from the highest peaks of ZnO and MgO, r²SCAN's with a whole hole were 1.0 eV off on average, or 30% of the peaks' spacing, which misses our bar of 15%. That matched different peaks of MgO, so after seeing the spectra we set the scale here on ZnO alone. On it the miss is 0.5 eV (15%) with a whole hole in either functional, which is no fresh test. Half a hole does as well on the oxides, but gives no separate first peak in the hydroxide. The heights weren't checked, and we found no measured spectrum of a film like these or of a defect.", "series": "O K edges: added H atoms in amorphous In–Ga oxide (In:Ga = 1:2)", "cell": {"name": "cell 4, site 120", "atoms_with_no_defect": "In24 Ga48 O108", "side_Å": 13.1, "film's_density_g/cm³": 5.82}, "charge": "+1", "hydrogen_is": "a hydroxyl", "atoms_within_4_Å_of_the_defect_or_described_below,_by_their_numbers_in_this_cell,_xyz_in_Å": "H 180: 0.00 0.00 0.00; O 103: -0.19 0.95 -0.18; O 149: 0.15 -1.78 -0.23; Ga 63: -0.09 1.85 -1.83; Ga 39: 0.16 2.47 0.92; Ga 51: 1.33 -1.71 -1.69; O 77: 1.23 1.47 2.21; O 120: 2.92 0.59 -0.07; Ga 71: 0.48 -2.71 1.41; O 84: -2.46 -0.94 -1.72; O 92: 1.73 -0.17 -2.72; In 16: -1.48 -2.67 -1.33; O 98: -0.94 -2.00 2.53; O 163: 2.27 -2.11 1.35; O 140: -0.68 0.92 -3.23; O 174: -0.47 3.35 -0.84; Ga 37: 2.82 1.10 -1.89; O 153: 1.65 2.49 -2.17; O 100: -3.50 0.20 1.15; Ga 32: 2.92 1.88 1.30; Ga 38: -3.66 0.03 -0.68; O 85: 0.17 -2.72 -2.72; O 154: -1.22 3.21 1.83; O 169: 1.84 3.38 0.64; Ga 48: 3.74 -1.19 0.34; O 152: 3.12 -2.02 -1.35; In 13: -2.98 -1.62 2.06; O 90: -3.24 1.35 -1.89", "about_this_form": ["A wider search in r²SCAN has since found a lower form at this site and charge.", "The film doesn't go back once this defect is undone, so its changes include a lasting rearrangement."], "O": "atom 103", "is": "a hydroxyl's O", "neighbours_(and_how_many_O_each_metal_has)": "Ga at 1.88 Å (4 O), Ga at 1.91 Å (5 O); H at 0.984 Å", "from_the_defect_Å": 0.98, "in_the_perfect_film": "Ga at 1.88 Å (5 O), Ga at 1.90 Å (4 O), Ga at 1.92 Å (4 O)", "moved_from_there_Å": 0.4, "initial-state_shift_in_r²SCAN_eV": 0.79, "of_which_the_change_from_the_perfect_film_eV": 0.75, "absorption_in_the_perfect_film": {"cross-section_in_Mb_at_every_0.5_eV_from_528_eV": {"r²SCAN, whole hole": "0.00 0.00 0.00 0.00 0.00 0.00 0.01 0.04 0.10 0.21 0.39 0.59 0.86 1.19 1.30 1.21 0.97 0.84 0.89 0.86 0.75 0.67 0.64 0.70 0.72 0.65 0.53 0.47 0.43 0.37 0.34 0.35 0.36 0.38 0.35 0.30 0.27 0.26 0.28 0.29 0.31", "r²SCAN, half a hole": "0.00 0.00 0.00 0.00 0.00 0.01 0.03 0.06 0.11 0.20 0.29 0.40 0.59 0.85 1.11 1.20 1.13 1.11 1.16 1.10 1.03 0.89 0.84 0.92 0.92 0.80 0.74 0.71 0.59 0.48 0.45 0.45 0.48 0.48 0.41 0.36 0.32 0.31 0.32 0.33 0.37", "LAK, whole hole": "0.00 0.00 0.00 0.00 0.00 0.00 0.01 0.04 0.10 0.21 0.39 0.57 0.83 1.16 1.26 1.21 1.02 0.86 0.85 0.80 0.69 0.61 0.59 0.69 0.71 0.63 0.51 0.45 0.42 0.36 0.33 0.33 0.35 0.37 0.34 0.29 0.27 0.26 0.27 0.28 0.31"}, "peaks_in_eV_(and_Mb)": {"r²SCAN, whole hole": "535.0 (1.30), 537.2 (0.90), 539.8 (0.72), 544.5 (0.38)", "r²SCAN, half a hole": "535.4 (1.20), 536.9 (1.16), 539.7 (0.94), 544.2 (0.49)", "LAK, whole hole": "535.0 (1.26), 539.8 (0.72), 544.5 (0.37)"}, "edge_eV": {"r²SCAN, whole hole": 532.64, "r²SCAN, half a hole": 532.76, "LAK, whole hole": 532.62}, "mean_energy_eV": {"r²SCAN, whole hole": 538.54, "r²SCAN, half a hole": 539.04, "LAK, whole hole": 538.52}}, "absorption_with_the_defect": {"cross-section_in_Mb_at_every_0.5_eV_from_528_eV": {"r²SCAN, whole hole": "0.00 0.00 0.00 0.00 0.00 0.00 0.00 0.00 0.00 0.01 0.02 0.06 0.15 0.29 0.53 0.80 0.93 1.07 1.23 1.20 1.26 1.26 1.17 1.15 0.96 0.75 0.61 0.56 0.56 0.53 0.47 0.41 0.38 0.39 0.37 0.33 0.32 0.34 0.33 0.33 0.35", "r²SCAN, half a hole": "0.00 0.00 0.00 0.00 0.00 0.00 0.00 0.00 0.00 0.02 0.03 0.07 0.13 0.21 0.32 0.47 0.65 0.88 0.97 0.96 1.05 1.04 1.04 1.15 1.28 1.25 1.03 0.89 0.86 0.83 0.75 0.61 0.56 0.56 0.49 0.43 0.41 0.39 0.38 0.38 0.40", "LAK, whole hole": "0.00 0.00 0.00 0.00 0.00 0.00 0.00 0.00 0.00 0.00 0.02 0.06 0.13 0.27 0.49 0.78 0.96 1.13 1.37 1.30 1.22 1.17 1.07 1.03 0.91 0.74 0.61 0.54 0.54 0.52 0.47 0.41 0.37 0.37 0.36 0.32 0.31 0.33 0.33 0.32 0.34"}, "peaks_in_eV_(and_Mb)": {"r²SCAN, whole hole": "538.2 (1.29)", "r²SCAN, half a hole": "538.2 (1.07), 540.2 (1.30)", "LAK, whole hole": "537.1 (1.38)"}, "edge_eV": {"r²SCAN, whole hole": 534.37, "r²SCAN, half a hole": 534.72, "LAK, whole hole": 534.44}, "mean_energy_eV": {"r²SCAN, whole hole": 539.72, "r²SCAN, half a hole": 540.51, "LAK, whole hole": 539.69}}, "change_from_the_perfect_film_eV": {"edge": {"r²SCAN, whole hole": 1.73, "r²SCAN, half a hole": 1.96, "LAK, whole hole": 1.82}, "mean energy": {"r²SCAN, whole hole": 1.18, "r²SCAN, half a hole": 1.46, "LAK, whole hole": 1.17}}, "run_times": ["r²SCAN ground state, with core levels and field gradients, in VASP, 2 runs (180 to 181 atoms): 458 to 738 s each on 16 vCPUs (AMD EPYC).", "r²SCAN single point with a core hole, and its absorption at that density, in VASP, 2 runs (180 to 181 atoms): 2,534 to 3,207 s each on 16 vCPUs (AMD EPYC).", "r²SCAN single point with half a core hole, and its absorption at that density, in VASP, 2 runs (180 to 181 atoms): 1,984 to 2,055 s each on 16 vCPUs (AMD EPYC, Intel Xeon).", "LAK single point with a core hole, and its absorption at that density, in VASP, 2 runs (180 to 181 atoms): 2,358 to 3,472 s each on 16 vCPUs (AMD EPYC, Intel Xeon).", "LAK ground state, with core levels and field gradients, in VASP, 2 runs (180 to 181 atoms): 792 to 1,015 s each on 16 vCPUs (AMD EPYC, Intel Xeon)."]}